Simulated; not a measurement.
{"formula": "Mn3ZnGa2", "space_group": "P4/mmm", "property": "plasma frequency and Fermi velocity", "method": {"name": "r²SCAN", "program": "The DFT code and BoltzTraP2 26.3.1", "known_error": "In our tests on 28 metals, its plasma frequencies missed the measured ones by 13% in the median and were mostly too high, most of all in the magnets Fe and FeSn, at 1.7 and 2.6 times the measured."}, "notes": ["BoltzTraP2 interpolated the bands from 225 irreducible k-points. The sums over the Fermi surface are at 300 K, without spin–orbit coupling. The plasma frequency is Drude's, unscreened. All electrons are taken to have one mean free path λ, which isn't calculated. Correlations that make electrons heavier are left out.", "These are the figures of the magnetic order that is given, and can change much with that order.", "The remaining notes are on the crystal's structure and ground state.", "r²SCAN can give a metal moments that are too large, or that the real one lacks, and can choose the wrong order.", "r²SCAN's large moments on Mn made several metals' volumes over 5% too large in our tests."], "caution": "The crystal's structure or ground state is in some doubt; see the notes after the results.", "structure": {"cell": {"a": 2.796, "c": 10.811}, "sites": [["Mn", "1a", 0, 0, 0], ["Mn", "2g", 0, 0, 0.3331], ["Zn", "1d", 0.5, 0.5, 0.5], ["Ga", "2h", 0.5, 0.5, 0.1674]], "relaxed_in": "r²SCAN", "starting_structure": "a calculated one from the Alexandria database"}, "values": {"plasma_frequency_eV": 4.39, "rms_fermi_velocity_1e5_m_per_s": 4.75, "resistivity_times_mean_free_path_1e-16_ohm_m2": 13.8, "lowest_plasma_frequency_eV": 3.73, "highest_plasma_frequency_eV": 5.49, "resistivity_times_mean_free_path_along_best_axis_1e-16_ohm_m2": 9.9, "resistivity_times_mean_free_path_along_worst_axis_1e-16_ohm_m2": 17.2, "spin_polarisation_of_current_percent": 21}, "ground_state": {"method": "r²SCAN", "program": "dft", "energy_above_hull_meV_per_atom": 26, "magnetic_order": "ferrimagnetic"}, "notes_on_the_results": {"notes": ["The plasma frequency is 3.73 eV in the ab plane and 5.49 along c, with a root mean square of 4.39.", "The resistivity times λ is 17.2 × 10⁻¹⁶ Ω m² in the ab plane and 9.90 along c, with a harmonic mean of 13.8.", "The mean plasma frequency is 3.41 eV for the majority spin and 2.77 eV for the minority spin, which add in squares. In these sums the two spins have 0.22 and 0.24 states per eV and atom, with root-mean-square velocities of 5.33 and 4.14 × 10⁵ m/s. With one relaxation time, the current's spin polarisation is 21%, in favour of the majority spin.", "The remaining notes are on the crystal's structure and ground state.", "Against the structure on which the magnetic orders were first compared, the lowest one's relaxation strains the crystal by up to 3.5%."]}, "run_times": {"this_property": ["r²SCAN single point with band energies, 3 runs (6 atoms, 1,296 k-points, spin-polarised): from 7 s (bands at 98 k-points) to 15 s (bands at 320 k-points) on 16 vCPUs (AMD EPYC), summing to 37 s.", "BoltzTraP2, band interpolation and Boltzmann transport, 2 runs (6 atoms, 10 bands): 13 s (225 irreducible k-points) and 14 s (98 irreducible k-points) on 4 vCPUs (AMD EPYC).", "Together these used 12 vCPU-minutes."]}}